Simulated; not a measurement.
{"material": "amorphous SiO₂/largely crystalline HfO₂ with an oxide layer of 50% Dy and 50% Ge", "family": "dipole layers between amorphous silica and largely crystalline hafnia", "design": {"dopant": "Ge", "codopant": "Dy", "share": 50}, "added_cations_1e14_per_cm2": {"Dy": 3.63, "Ge": 3.63}, "method": "Learned potentials made this structure. NEP89 quenched the two films, and PET-MAD relaxed them, and then, with every mass set to 25 u, melted the middle of the stack at 5000 K, held it at 3200 K for 4.5 ps, cooled it to 1400 K in 9 ps and then to 100 K, and relaxed it. r²SCAN in our DFT code at 500 eV (PAW, Γ point, dipole correction) then relaxed it for up to 12 steps, towards 0.12 eV/Å. Atoms tagged 0 stayed where the potentials put them, and those tagged 2 moved as one body. The undoped stacks' and crystalline oxides' values were calculated beforehand in our DFT code, with the same PAW files. A threshold shift is the vacuum step of a blank, which is the same stack with a layer of HfO₂, less this stack's. The learned potential is poor for open 4f shells, so it melted Y in place of Dy, and only the DFT relaxation tells the two apart. There Dy is trivalent, with its 4f electrons held in the core, so their levels are left out of the gap.", "check_against_measurements": "This method missed its check: for six elements, differences between mean shifts were 0.32 V off, where 0.25 was allowed and predicting no change gives 0.44. That supports a large change's direction, and not its size. The other quantities are unchecked. Measured with Dy alone, in other stacks: about −0.25 V from a 1 nm cap, of which an unknown share reached the interface (Van Elshocht et al., Journal of Vacuum Science and Technology B 27, 209, 2009). No measured shift was compared for Ge.", "limits": "There is no silicon channel, gate metal or fixed charge, and the layer was put at the interface by hand. The potentials have no explicit long-range electrostatics. PET-MAD's energies favour large dipoles more than r²SCAN's do, so it probably exaggerates differences between layers. The slab's free faces can set its gap. The melt's height is fixed by an assumed volume for each oxide, which the added thickness mostly repeats.", "note": "This is one small glass. Its step scatters from glass to glass by 0.6 to 1.2 V, depending on the layer, so only the mean of many is a prediction. A state's shares are as our DFT code divides it among the atoms, and another division would give other shares.", "caution": "Some of these results are doubtful; see the notes after them.", "zero_of_the_shifts": "The blank only adds HfO₂ to HfO₂, which should shift nothing, yet its vacuum step lies 0.26 ± 0.05 V from that of the stack with no layer, for an unknown cause. So the zero of these shifts is unsure by about that much, and those from the blank were mostly more negative than the measured ones. This layer's mean shift is negative from the blank and positive from the stack with no layer, so the calculation doesn't show which way it moves a threshold.", "threshold_shift_of_all_cells_V": {"mean": -0.188, "standard_error": 0.068, "cells": 127, "mean_from_the_stack_with_no_layer": 0.074}, "r2SCAN": {"vacuum_step_hafnia_less_silica_eV": -1.662, "slab_gap_eV": 4.011, "highest_filled_state_shares": {"O": 0.95, "Si": 0.02, "Hf": 0.02, "Ge": 0.0, "Dy": 0.01}, "lowest_empty_state_shares": {"O": 0.43, "Si": 0.01, "Hf": 0.53, "Ge": 0.04, "Dy": 0.0}, "threshold_shift_V": -0.341, "largest_force_left_eV_per_angstrom": 0.085, "dopants": {"Dy": {"effective_coordination_number": 5.2, "oxygen_bond_angstrom": 2.243, "share_of_its_oxygens_on_Si": 0.62, "share_of_its_oxygens_on_Hf": 0.48}, "Ge": {"effective_coordination_number": 3.91, "oxygen_bond_angstrom": 1.752, "share_of_its_oxygens_on_Si": 0.62, "share_of_its_oxygens_on_Hf": 0.31}}, "Si_O_Si_bridges": 36, "oxygens_on_one_Si": 24, "O_O_bonds": 0}, "structure_from_the_learned_potentials": {"cell_angstrom": [10.5, 10.5, 30.0], "elements": "O O Si O Si Si Si O O O O Si O O O O O O O Si O Si O Si O Si Si O O Si O Si O O O O O Si O O Si O Si Si O O Si O O O O Si Si O O O Si O Si O O O O O O O O Si O Si Si O Hf O O Hf O Hf O O Hf O Hf O O O O O Hf Hf O O Hf O O O O Hf O O Hf O O O O O O O Hf Hf O O O O Hf O Hf O Hf Hf O O Hf Hf Hf O O Hf O O Hf O Hf O O O O Hf O Hf O O O O O Ge Ge O Dy O O Ge O O Ge O O Dy O Dy Dy O O O O O", "tags": "0111000110110110100101010110110110111100010001011111101100011000100111012211111112222121122112112121121111221221212222211222112122222111221121211111111111111111111111", "positions_angstrom": [[1.367, 3.552, 9.298], [9.81, 3.444, 10.658], [6.726, 5.113, 9.854], [6.382, 6.311, 15.696], [2.68, 0.043, 7.503], [1.785, 3.06, 7.802], [7.221, 2.867, 6.187], [0.551, 1.359, 14.194], [8.866, 8.872, 11.086], [1.906, 1.447, 7.735], [6.416, 8.848, 11.582], [3.968, 0.069, 15.697], [5.672, 4.278, 8.89], [0.17, 10.409, 11.969], [5.068, 7.411, 13.116], [3.459, 10.0, 8.849], [2.525, 0.004, 12.931], [0.466, 3.497, 6.877], [2.461, 7.602, 8.829], [1.216, 0.902, 12.756], [6.526, 1.433, 5.786], [0.28, 5.935, 15.684], [8.234, 2.994, 7.539], [7.541, 9.755, 10.822], [9.153, 5.465, 6.809], [5.408, 7.552, 11.564], [7.842, 2.572, 16.843], [6.089, 9.77, 7.02], [7.407, 0.773, 11.317], [7.495, 1.444, 12.815], [8.081, 5.749, 9.128], [10.464, 9.055, 11.14], [1.41, 2.236, 11.779], [5.876, 3.805, 6.4], [4.87, 9.882, 14.532], [0.618, 7.698, 11.873], [5.944, 6.294, 10.7], [0.911, 3.481, 10.851], [10.291, 7.312, 8.123], [7.688, 7.738, 7.598], [4.943, 3.433, 7.711], [8.148, 4.01, 17.489], [8.811, 6.591, 7.93], [9.366, 3.856, 6.657], [3.839, 0.305, 6.356], [3.951, 8.157, 10.97], [5.399, 0.698, 6.752], [4.692, 4.54, 14.511], [9.248, 5.309, 12.353], [8.044, 7.23, 13.839], [2.659, 9.515, 15.61], [7.796, 5.981, 14.771], [8.698, 3.887, 11.737], [5.242, 8.067, 8.81], [7.287, 4.104, 10.98], [9.108, 2.075, 15.953], [3.756, 8.474, 9.381], [8.5, 3.417, 5.268], [6.584, 8.789, 8.187], [6.076, 2.229, 13.177], [9.161, 5.742, 15.666], [1.533, 9.385, 7.207], [3.312, 3.668, 7.5], [7.314, 9.8, 9.236], [7.836, 0.256, 13.803], [0.505, 9.265, 9.6], [5.182, 1.82, 7.942], [10.475, 1.211, 15.727], [8.606, 2.632, 12.749], [4.791, 5.776, 15.614], [1.046, 8.33, 8.386], [7.451, 1.444, 18.004], [8.368, 9.638, 23.198], [4.87, 0.573, 24.725], [6.378, 4.368, 19.262], [1.531, 0.172, 19.394], [3.13, 1.337, 18.938], [4.724, 5.491, 18.901], [8.35, 9.36, 20.974], [4.968, 7.447, 17.745], [10.117, 2.57, 20.651], [10.115, 5.506, 22.916], [1.364, 4.387, 23.202], [3.118, 0.25, 22.913], [3.116, 5.497, 22.907], [6.495, 2.673, 15.925], [10.118, 0.255, 22.905], [8.377, 4.093, 21.023], [3.123, 8.242, 17.203], [6.618, 6.973, 24.298], [1.366, 0.572, 24.726], [3.252, 9.233, 19.239], [4.799, 10.491, 19.244], [1.363, 3.014, 24.676], [2.862, 6.741, 18.74], [1.464, 4.062, 21.059], [4.863, 3.015, 24.68], [8.419, 5.085, 19.134], [3.116, 2.971, 22.72], [9.987, 10.138, 15.971], [6.567, 2.977, 20.681], [8.365, 5.826, 24.732], [1.458, 1.589, 20.882], [3.183, 4.029, 18.953], [1.311, 9.359, 20.949], [10.109, 3.79, 19.152], [10.116, 8.228, 22.719], [6.617, 8.227, 22.715], [6.642, 7.927, 20.651], [10.118, 6.976, 24.304], [4.867, 5.824, 24.721], [4.862, 6.834, 20.524], [10.118, 2.979, 22.718], [8.283, 6.78, 20.968], [3.118, 6.97, 24.295], [3.117, 8.223, 22.711], [10.118, 1.722, 24.3], [6.619, 0.254, 22.908], [6.618, 1.72, 24.303], [3.133, 2.804, 20.6], [9.379, 8.928, 18.606], [8.368, 0.572, 24.726], [1.367, 9.637, 23.197], [3.117, 1.72, 24.304], [9.94, 7.811, 20.528], [4.758, 4.065, 21.134], [8.366, 8.267, 24.672], [2.982, 7.817, 20.651], [4.866, 8.265, 24.669], [8.369, 3.014, 24.674], [4.866, 4.382, 23.201], [6.618, 5.502, 22.91], [8.367, 4.389, 23.204], [0.864, 6.076, 14.133], [6.574, 9.337, 18.964], [7.117, 6.796, 18.745], [1.369, 8.266, 24.67], [4.868, 9.636, 23.197], [4.996, 9.418, 21.045], [8.335, 0.158, 19.265], [1.369, 5.825, 24.727], [8.173, 1.602, 20.673], [6.612, 2.975, 22.723], [1.343, 9.24, 17.906], [7.502, 8.774, 16.362], [6.098, 3.448, 14.414], [0.33, 6.023, 12.457], [10.172, 0.931, 19.229], [3.233, 8.608, 13.629], [1.252, 6.833, 20.817], [3.769, 1.634, 15.719], [6.62, 8.0, 17.56], [4.449, 4.931, 16.969], [1.356, 4.91, 11.561], [10.335, 8.878, 17.087], [0.55, 7.44, 16.353], [3.688, 6.998, 15.503], [1.226, 5.279, 19.157], [1.164, 4.903, 16.574], [2.693, 3.108, 16.802], [6.858, 8.948, 14.209], [9.915, 6.45, 18.981], [5.14, 1.603, 20.37], [7.378, 4.592, 14.051], [4.499, 9.982, 17.181], [1.085, 1.689, 16.798]]}, "structure_after_r2SCAN": {"cell_angstrom": [10.5, 10.5, 30.0], "elements": "O O Si O Si Si Si O O O O Si O O O O O O O Si O Si O Si O Si Si O O Si O Si O O O O O Si O O Si O Si Si O O Si O O O O Si Si O O O Si O Si O O O O O O O O Si O Si Si O Hf O O Hf O Hf O O Hf O Hf O O O O O Hf Hf O O Hf O O O O Hf O O Hf O O O O O O O Hf Hf O O O O Hf O Hf O Hf Hf O O Hf Hf Hf O O Hf O O Hf O Hf O O O O Hf O Hf O O O O O Ge Ge O Dy O O Ge O O Ge O O Dy O Dy Dy O O O O O", "tags": "0111000110110110100101010110110110111100010001011111101100011000100111012211111112222121122112112121121111221221212222211222112122222111221121211111111111111111111111", "positions_angstrom": [[1.367, 3.552, 9.298], [9.8, 3.44, 10.648], [6.724, 5.116, 9.842], [6.263, 6.31, 15.586], [2.68, 0.043, 7.503], [1.785, 3.06, 7.802], [7.221, 2.867, 6.187], [0.496, 1.376, 14.118], [8.849, 8.838, 11.07], [1.906, 1.447, 7.735], [6.393, 8.874, 11.569], [3.823, 0.084, 15.528], [5.672, 4.278, 8.89], [0.089, 10.442, 11.923], [5.06, 7.404, 13.095], [3.459, 10.0, 8.849], [2.459, -0.022, 12.824], [0.466, 3.497, 6.877], [2.461, 7.602, 8.829], [1.172, 0.906, 12.692], [6.526, 1.433, 5.786], [0.138, 5.913, 15.584], [8.234, 2.994, 7.539], [7.545, 9.755, 10.815], [9.153, 5.465, 6.809], [5.416, 7.552, 11.552], [7.689, 2.564, 16.657], [6.089, 9.77, 7.02], [7.446, 0.785, 11.27], [7.44, 1.489, 12.749], [8.081, 5.749, 9.128], [10.439, 9.065, 11.125], [1.408, 2.248, 11.752], [5.876, 3.805, 6.4], [4.755, 9.873, 14.404], [0.622, 7.723, 11.86], [5.946, 6.3, 10.684], [0.899, 3.49, 10.84], [10.291, 7.312, 8.123], [7.688, 7.738, 7.598], [4.943, 3.433, 7.711], [7.956, 4.004, 17.316], [8.811, 6.591, 7.93], [9.366, 3.856, 6.657], [3.839, 0.305, 6.356], [3.947, 8.163, 10.97], [5.399, 0.698, 6.752], [4.569, 4.572, 14.35], [9.206, 5.349, 12.276], [7.965, 7.271, 13.762], [2.526, 9.515, 15.443], [7.676, 5.999, 14.647], [8.677, 3.9, 11.707], [5.242, 8.067, 8.81], [7.271, 4.085, 10.943], [8.992, 2.084, 15.812], [3.756, 8.474, 9.381], [8.5, 3.417, 5.268], [6.584, 8.789, 8.187], [5.998, 2.279, 12.986], [9.031, 5.689, 15.532], [1.533, 9.385, 7.207], [3.312, 3.668, 7.5], [7.314, 9.8, 9.236], [7.715, 0.324, 13.779], [0.505, 9.265, 9.6], [5.182, 1.82, 7.942], [10.343, 1.197, 15.61], [8.569, 2.665, 12.742], [4.667, 5.786, 15.472], [1.046, 8.33, 8.386], [7.277, 1.427, 17.795], [8.148, 9.655, 23.023], [4.65, 0.591, 24.55], [6.182, 4.388, 19.093], [1.338, 0.208, 19.189], [2.945, 1.38, 18.753], [4.511, 5.497, 18.772], [8.142, 9.387, 20.811], [4.796, 7.491, 17.613], [9.923, 2.586, 20.477], [9.895, 5.523, 22.741], [1.143, 4.404, 23.027], [2.898, 0.267, 22.738], [2.896, 5.514, 22.732], [6.36, 2.681, 15.717], [9.898, 0.272, 22.73], [8.168, 4.115, 20.849], [2.964, 8.265, 17.046], [6.398, 6.99, 24.123], [1.146, 0.589, 24.551], [3.064, 9.276, 19.07], [4.615, 10.52, 19.082], [1.143, 3.031, 24.501], [2.675, 6.768, 18.582], [1.242, 4.076, 20.878], [4.643, 3.033, 24.505], [8.217, 5.08, 18.949], [2.895, 2.989, 22.545], [9.843, 10.123, 15.8], [6.361, 3.0, 20.514], [8.145, 5.843, 24.557], [1.269, 1.6, 20.702], [2.975, 4.05, 18.791], [1.102, 9.381, 20.758], [9.906, 3.795, 18.979], [9.896, 8.246, 22.544], [6.397, 8.244, 22.54], [6.444, 7.938, 20.494], [9.897, 6.993, 24.129], [4.647, 5.841, 24.546], [4.655, 6.868, 20.365], [9.898, 2.996, 22.543], [8.081, 6.811, 20.846], [2.898, 6.988, 24.12], [2.897, 8.24, 22.536], [9.898, 1.739, 24.125], [6.399, 0.272, 22.733], [6.398, 1.737, 24.128], [2.924, 2.825, 20.427], [9.214, 8.951, 18.464], [8.148, 0.59, 24.551], [1.147, 9.654, 23.022], [2.897, 1.738, 24.129], [9.731, 7.825, 20.369], [4.539, 4.106, 20.951], [8.146, 8.285, 24.496], [2.765, 7.852, 20.469], [4.646, 8.282, 24.494], [8.149, 3.031, 24.498], [4.646, 4.4, 23.026], [6.398, 5.519, 22.735], [8.147, 4.406, 23.028], [0.791, 6.068, 14.074], [6.384, 9.359, 18.805], [6.95, 6.821, 18.614], [1.149, 8.283, 24.495], [4.648, 9.654, 23.022], [4.792, 9.452, 20.878], [8.145, 0.182, 19.102], [1.149, 5.842, 24.552], [7.953, 1.631, 20.484], [6.392, 2.992, 22.547], [1.17, 9.246, 17.729], [7.4, 8.771, 16.27], [5.972, 3.493, 14.226], [0.293, 6.04, 12.398], [9.971, 0.951, 19.08], [3.162, 8.571, 13.489], [1.046, 6.85, 20.637], [3.608, 1.649, 15.533], [6.452, 8.02, 17.436], [4.308, 4.952, 16.829], [1.337, 4.925, 11.537], [10.149, 8.871, 16.941], [0.368, 7.419, 16.248], [3.562, 7.009, 15.363], [1.018, 5.305, 18.968], [1.007, 4.886, 16.494], [2.533, 3.069, 16.699], [6.773, 8.992, 14.148], [9.692, 6.461, 18.827], [4.938, 1.636, 20.202], [7.242, 4.648, 13.869], [4.342, 10.023, 17.022], [0.934, 1.633, 16.726]]}, "notes_on_the_results": {"known_limit": "Where our DFT code holds a lanthanide's 4f shell in the core, it uses pslibrary's PAW files with an added f projector. That projector was set by agreement with VASP, so a repeat in VASP isn't wholly independent. "}, "run_times": ["melt and quench of 2 cells with the learned potential PET-MAD, 64 runs (166 atoms): 1,964 to 5,375 s each on 4 vCPUs (AMD EPYC, Intel Xeon).", "r²SCAN relaxation in our DFT code, 128 runs (166 atoms): 105 to 1,311 s each on 16 vCPUs (AMD EPYC, Intel Xeon).", "HSE06 single point in our DFT code, 4 runs (166 atoms): 472 to 553 s each on 16 vCPUs (AMD EPYC)."]}